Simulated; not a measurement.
{"series": "A free film of a compound in the phase rutile (P4₂/mnm) with (110) faces, 6 layers of cations thick, at its crystal's own lattice, bare", "what_changes": "the compound", "about": "These values are gathered from the members' own records, and the series may have further members that aren't given here. A pair of members is compared in the methods that have both. The methods disagree on it if two put it in opposite orders, each by more than any stated margin, and it's otherwise too close to tell if one is within that margin. Signs are counted likewise. A percentage is null where the mean size is within the margin. Agreement between methods doesn't show that they're right.", "quantities": [{"quantity": "the mean surface energy of its two faces, in J/m²", "methods_and_checks": ["Single points, in VASP unless another code is named, on r²SCAN+rVV10 structures that the learned potential PET-MAD searched, at 0 K with static nuclei. One-shot HSE06 is HSE06's energy and levels on r²SCAN+rVV10's orbitals, without self-consistency. r²SCAN+rVV10's bare surface energies, as means over Wulff shapes, against 17 measured on oxides, nearly all by calorimetry on powders: 28% off on average (our mark is 25%), and 7 are too large in size; the changes between them are 79% off (mark 50%), and 37 of 49 go the right way. This missed our marks. The measurements disagree too: monoclinic ZrO2 has 3.45 J/m² by its heat of solution (Radha et al., 2009), and 1.93 by that of adsorbing water (Drazin and Castro, 2015). r²SCAN+rVV10's shifts of the outer atoms, against 18 from diffraction on TiO2, Al2O3, MgO and ZnO: 64% off on average (our mark is 40%), and 12 are too large in size; 16 of 18 have the right sign. This missed our marks. A search with twice the effort, from another seed, found a lower form, by over 0.02 J/m², in 0 of 40 bare films that keep their phase. The largest gain was 0.00 J/m², or 0% of their mean surface energy. The records give the forms so found, but a film with no such start may have missed as much."], "members": [{"member": "TiO2", "r²SCAN+rVV10": 0.87, "r²SCAN": 0.629, "PBEsol": 0.553, "LDA": 0.807, "one-shot HSE06": 0.494, "HSE06": 0.511}, {"member": "GeO2", "r²SCAN+rVV10": 1.452, "r²SCAN": 1.186, "PBEsol": 1.027, "LDA": 1.299, "one-shot HSE06": 1.056}], "agreement": {"margin": 0.02, "all methods": {"on_each_member's_sign": {"agree": 2, "disagree": 0}, "on_each_pair's_order": {"agree": 1, "disagree": 0}}, "r²SCAN against r²SCAN+rVV10": {"on_each_member's_sign": {"agree": 2, "disagree": 0}, "on_each_pair's_order": {"agree": 1, "disagree": 0}, "mean_difference": -0.254, "mean_absolute_difference_as_percent_of_the_mean_size": 21.8, "mean_absolute_difference_in_changes_between_members_as_percent_of_their_mean_size": 4.3}, "PBEsol against r²SCAN+rVV10": {"on_each_member's_sign": {"agree": 2, "disagree": 0}, "on_each_pair's_order": {"agree": 1, "disagree": 0}, "mean_difference": -0.371, "mean_absolute_difference_as_percent_of_the_mean_size": 32.0, "mean_absolute_difference_in_changes_between_members_as_percent_of_their_mean_size": 18.6}, "LDA against r²SCAN+rVV10": {"on_each_member's_sign": {"agree": 2, "disagree": 0}, "on_each_pair's_order": {"agree": 1, "disagree": 0}, "mean_difference": -0.108, "mean_absolute_difference_as_percent_of_the_mean_size": 9.3, "mean_absolute_difference_in_changes_between_members_as_percent_of_their_mean_size": 15.5}, "one-shot HSE06 against r²SCAN+rVV10": {"on_each_member's_sign": {"agree": 2, "disagree": 0}, "on_each_pair's_order": {"agree": 1, "disagree": 0}, "mean_difference": -0.386, "mean_absolute_difference_as_percent_of_the_mean_size": 33.2, "mean_absolute_difference_in_changes_between_members_as_percent_of_their_mean_size": 3.4}}}, {"quantity": "the film's energy over the compound's usual crystal, in meV per cation", "methods_and_checks": ["Single points, in VASP unless another code is named, on r²SCAN+rVV10 structures that the learned potential PET-MAD searched, at 0 K with static nuclei. One-shot HSE06 is HSE06's energy and levels on r²SCAN+rVV10's orbitals, without self-consistency. r²SCAN+rVV10's bare surface energies, as means over Wulff shapes, against 17 measured on oxides, nearly all by calorimetry on powders: 28% off on average (our mark is 25%), and 7 are too large in size; the changes between them are 79% off (mark 50%), and 37 of 49 go the right way. This missed our marks. The measurements disagree too: monoclinic ZrO2 has 3.45 J/m² by its heat of solution (Radha et al., 2009), and 1.93 by that of adsorbing water (Drazin and Castro, 2015). r²SCAN+rVV10's shifts of the outer atoms, against 18 from diffraction on TiO2, Al2O3, MgO and ZnO: 64% off on average (our mark is 40%), and 12 are too large in size; 16 of 18 have the right sign. This missed our marks. A search with twice the effort, from another seed, found a lower form, by over 0.02 J/m², in 0 of 40 bare films that keep their phase. The largest gain was 0.00 J/m², or 0% of their mean surface energy. The records give the forms so found, but a film with no such start may have missed as much."], "members": [{"member": "TiO2", "r²SCAN+rVV10": 173.2, "r²SCAN": 125.1, "PBEsol": 110.0, "LDA": 160.5, "one-shot HSE06": 98.2, "HSE06": 101.6}, {"member": "GeO2", "r²SCAN+rVV10": 270.5, "r²SCAN": 220.8, "PBEsol": 191.3, "LDA": 242.0, "one-shot HSE06": 196.7}], "agreement": {"margin": 3.0, "all methods": {"on_each_member's_sign": {"agree": 2, "disagree": 0}, "on_each_pair's_order": {"agree": 1, "disagree": 0}}, "r²SCAN against r²SCAN+rVV10": {"on_each_member's_sign": {"agree": 2, "disagree": 0}, "on_each_pair's_order": {"agree": 1, "disagree": 0}, "mean_difference": -48.9, "mean_absolute_difference_as_percent_of_the_mean_size": 22.0, "mean_absolute_difference_in_changes_between_members_as_percent_of_their_mean_size": 1.6}, "PBEsol against r²SCAN+rVV10": {"on_each_member's_sign": {"agree": 2, "disagree": 0}, "on_each_pair's_order": {"agree": 1, "disagree": 0}, "mean_difference": -71.2, "mean_absolute_difference_as_percent_of_the_mean_size": 32.1, "mean_absolute_difference_in_changes_between_members_as_percent_of_their_mean_size": 16.4}, "LDA against r²SCAN+rVV10": {"on_each_member's_sign": {"agree": 2, "disagree": 0}, "on_each_pair's_order": {"agree": 1, "disagree": 0}, "mean_difference": -20.6, "mean_absolute_difference_as_percent_of_the_mean_size": 9.3, "mean_absolute_difference_in_changes_between_members_as_percent_of_their_mean_size": 16.2}, "one-shot HSE06 against r²SCAN+rVV10": {"on_each_member's_sign": {"agree": 2, "disagree": 0}, "on_each_pair's_order": {"agree": 1, "disagree": 0}, "mean_difference": -74.4, "mean_absolute_difference_as_percent_of_the_mean_size": 33.5, "mean_absolute_difference_in_changes_between_members_as_percent_of_their_mean_size": 1.2}}}, {"quantity": "the film's gap, in eV", "methods_and_checks": ["Single points, in VASP unless another code is named, on r²SCAN+rVV10 structures that the learned potential PET-MAD searched, at 0 K with static nuclei. One-shot HSE06 is HSE06's energy and levels on r²SCAN+rVV10's orbitals, without self-consistency. The crystals' ionisation energies in HSE06, one-shot or self-consistent, against 9 from photoemission on oxides and GaN: 7% off on average (our mark is 10%), and 3 are too large in size; the changes between them are 71% off (mark 50%), and 24 of 27 go the right way. This missed our marks. A search with twice the effort, from another seed, found a lower form, by over 0.02 J/m², in 0 of 40 bare films that keep their phase. The largest gain was 0.00 J/m², or 0% of their mean surface energy. The records give the forms so found, but a film with no such start may have missed as much. One-shot gaps are wider than self-consistent ones by 10% in TiO2, 32% in CeO2, and within 5% of them in our other compounds that had both."], "members": [{"member": "TiO2", "r²SCAN+rVV10": 2.37, "one-shot HSE06": 3.97, "HSE06": 3.55}, {"member": "GeO2", "r²SCAN+rVV10": 2.16, "one-shot HSE06": 3.34}], "agreement": {"margin": 0.05, "all methods": {"on_each_member's_sign": {"agree": 2, "disagree": 0}, "on_each_pair's_order": {"agree": 1, "disagree": 0}}, "one-shot HSE06 against r²SCAN+rVV10": {"on_each_member's_sign": {"agree": 2, "disagree": 0}, "on_each_pair's_order": {"agree": 1, "disagree": 0}, "mean_difference": 1.39, "mean_absolute_difference_as_percent_of_the_mean_size": 61.4, "mean_absolute_difference_in_changes_between_members_as_percent_of_their_mean_size": 200.0}}}, {"quantity": "the crystal's ionisation energy through the film's faces, as their mean, in eV", "methods_and_checks": ["Single points, in VASP unless another code is named, on r²SCAN+rVV10 structures that the learned potential PET-MAD searched, at 0 K with static nuclei. One-shot HSE06 is HSE06's energy and levels on r²SCAN+rVV10's orbitals, without self-consistency. The crystals' ionisation energies in HSE06, one-shot or self-consistent, against 9 from photoemission on oxides and GaN: 7% off on average (our mark is 10%), and 3 are too large in size; the changes between them are 71% off (mark 50%), and 24 of 27 go the right way. This missed our marks. A search with twice the effort, from another seed, found a lower form, by over 0.02 J/m², in 0 of 40 bare films that keep their phase. The largest gain was 0.00 J/m², or 0% of their mean surface energy. The records give the forms so found, but a film with no such start may have missed as much. One-shot gaps are wider than self-consistent ones by 10% in TiO2, 32% in CeO2, and within 5% of them in our other compounds that had both."], "members": [{"member": "TiO2", "r²SCAN+rVV10": 7.46, "one-shot HSE06": 8.15, "HSE06": 8.21}, {"member": "GeO2", "r²SCAN+rVV10": 8.48, "one-shot HSE06": 9.38}], "agreement": {"margin": 0.05, "all methods": {"on_each_member's_sign": {"agree": 2, "disagree": 0}, "on_each_pair's_order": {"agree": 1, "disagree": 0}}, "one-shot HSE06 against r²SCAN+rVV10": {"on_each_member's_sign": {"agree": 2, "disagree": 0}, "on_each_pair's_order": {"agree": 1, "disagree": 0}, "mean_difference": 0.795, "mean_absolute_difference_as_percent_of_the_mean_size": 10.0, "mean_absolute_difference_in_changes_between_members_as_percent_of_their_mean_size": 20.6}}}, {"quantity": "the mean surface stress, in N/m", "methods_and_checks": ["Single points, in VASP unless another code is named, on r²SCAN+rVV10 structures that the learned potential PET-MAD searched, at 0 K with static nuclei. One-shot HSE06 is HSE06's energy and levels on r²SCAN+rVV10's orbitals, without self-consistency. It hasn't been checked against measurements. A search with twice the effort, from another seed, found a lower form, by over 0.02 J/m², in 0 of 40 bare films that keep their phase. The largest gain was 0.00 J/m², or 0% of their mean surface energy. The records give the forms so found, but a film with no such start may have missed as much."], "members": [{"member": "TiO2", "r²SCAN+rVV10": 1.99}, {"member": "GeO2", "r²SCAN+rVV10": 1.48}]}]}